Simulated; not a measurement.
{"property": "core-level binding energies and their shifts (XPS)", "surface": "bare Si(100), with buckled dimers (p(2×2))", "species": "CCTBA (dicobalt hexacarbonyl tert-butylacetylene), adsorbed whole. 1 of its Co is bonded to 1 Si of the surface; 3 of its C are each bonded to 1 Si of the surface. Within the adsorbate 1 Co–C bond opened.", "structure_from": "r²SCAN+rVV10 in our DFT code relaxed it, after a search with a learned potential. It's the lowest structure found in which the adsorbate stays whole, and its reactions, which may lead lower, weren't searched for. In that functional it lies at -3.50 eV from the clean slab and the free adsorbate.", "series": ["Core levels after adsorption of CCTBA on the bare (100) faces of group IV, changing the crystal", "Core levels after adsorption of CCTBA on Si(100), changing how the surface is ended"], "slab": "The slab was cut from the bulk crystal, with 7 atomic layers and an H-capped back. The lowest 2 layers and their H are held. Its pattern was then repeated in a wider cell. Here its cell has 112 Si, 42 H, 12 C, 2 Co and 6 O in all, on 2.36 nm², which makes 0.42 of the added species per nm². The p(2×2) buckling stands in for the real face's closely related c(4×2).", "definition": "A binding energy is the energy that takes one electron out of that atom's core shell, with the other electrons relaxed and the nuclei held, as in the main line of an X-ray photoelectron spectrum (XPS). It counts from the clean face's vacuum level, with the substrate's own lines held where they are on the clean face, as spectra are aligned in practice. A measured spectrum counts from the sample's Fermi level, and so lies several eV lower, so it's the distances between the lines here, the substrate's included, that compare with one. A shift is this line less the other, so that a positive one is a higher binding energy. Its initial-state part is the change in the depth of the shell's Kohn–Sham level without a hole, and its final-state part is the rest, which is negative where the hole is better screened. Satellites, multiplets and vibrations are left out.", "method": "Plane-wave PAW DFT in VASP 6.6.1, in r²SCAN, HSE06 and PBEsol, all on that one structure, with a cutoff of 450 eV, real-space projectors, Gaussian smearing of 0.05 eV, a shifted 2×2 mesh, and the Coulomb kernel cut off across the vacuum. The PAW files are Si_GW, H, C, Co and O. Each energy is the difference of two self-consistent total energies, with and without the hole (ΔSCF). The hole is spherical and has no spin, and the rest of the core is frozen. The runs have no spin. The electron leaves the slab. Our own classical correction turns the thin slab, with a hole in every cell, into a thick solid with one hole. It treats the hole as a charge in a layered dielectric (after Komsa and Pasquarello, Phys. Rev. Lett. 110, 095505, 2013), whose permittivity is the slab's own answer to a field in r²SCAN. With a hole the bands' fillings are held, with few or no empty bands, so VASP's warnings of too few bands and of their order are expected. The energy is minimised until a step gains under 3 meV, or for at most 16 steps (twice, if those still gain over 30), in PBEsol from the ground state's orbitals, and then in each other functional from the last one's. That aims at the state which grows out of the ground state, though where the hole pulls an empty level down, electrons can drift into it. HSE06 took one point of that mesh, plus r²SCAN's change from there to the whole mesh. Charges are Bader's, from critic2, and count the hole's own. They're only a rough guide to a shift, since a hole makes its atom's basin swell, and the border between two atoms of one element moves easily. So a species' gain of Bader electrons overstates what the hole draws from the slab, most of all where its atom is bonded to the surface. A bond here is a distance within about 0.4 Å of the sum of two covalent radii.", "scale": "The calculation gives only differences, so each functional is made to match one measured line of each element, which no shift depends on: Co 2p3/2 at 778.06 eV from the Fermi level in CoTe₂ (as given by Shelke et al., 2025), with HSE06 made to match r²SCAN on CoCp(CO)2 gas instead; C 1s at 290.84 eV in CH4 gas (as given by Wang and Chong, 2025); O 1s at 539.9 eV in H2O gas (as given by Ozaki et al., 2016); Si 2p3/2 at 107.1 eV in SiH4 gas (our estimate from the 107.3 eV that Ozaki et al., 2016 give for Si 2p, which we take for the doublet's centre). ", "known_errors": "Our lab check was on bare and ended faces of Si, Ge, diamond and SiC, small organic molecules on Si and Ge, and bare III–V faces. r²SCAN missed 31 measured shifts between two lines of one element in one sample by 0.12 eV on average, or 25% of their mean size (HSE06 by 0.12 eV and PBEsol by 0.14 eV), and by 0.6 at most, and had the right sign in 24 of the 25 of 0.2 eV or more. It missed 6 distances between lines of unlike elements by 0.17 eV on average, or 0.06% (HSE06 by 0.16 eV and PBEsol by 0.24 eV), and by 0.3 at most. In a change of those from one species or surface to another it missed by 0.23 eV, or 25% of the changes' mean size. That met our own marks. It had no case like this one, with such a species on this sort of substrate, so these values' errors may be larger. A transition metal's own line in a compound is less sure: r²SCAN missed 6 measured shifts of Ti, Cr, Fe and Co between gases by 0.45 eV on average, or 18% (HSE06 by 0.30 eV). The scale of Co is set in a metallic crystal, and carries over to other materials less well. On such scales r²SCAN's binding energies of gases were off from measurements by -0.1 to +0.1 eV for Sn, -1.2 to -0.3 eV for Ti, -1.1 to -0.3 eV for Cr, +0.3 to +0.4 eV for Fe and +0.2 to +0.9 eV for Co (at most 0.3%), and no other element was tested. A distance between such a line and another element's has that error too, and shifts between like compounds should be surer. On the molecules by which we chose the PAW files, r²SCAN's shifts differed on average from those of all-electron PySCF, whose whole core relaxes, by 0.04 eV for Co (5%; 2 molecules; 0.17 eV in the final-state part alone), 0.05 eV for C (1%; 10 molecules; 0.03 eV in the final-state part alone), 0.03 eV for O (2%; 8 molecules; 0.05 eV in the final-state part alone) and 0.18 eV for Si (7%; 6 molecules; 0.11 eV in the final-state part alone). In tests on a few insulators and semiconductors, a line moved by 0.03 eV on average and 0.16 at most with the holes twice as far apart, at the same coverage (21 holes, in PBEsol); by 0.03 eV on average and 0.10 at most with a thicker slab (9 holes, in PBEsol); by 0.01 eV on average and 0.08 at most with a finer k-mesh (15 holes, in PBEsol); by 0.03 eV on average and 0.13 at most with a cutoff of 600 eV and exact projectors (9 holes, in r²SCAN). No shift of a surface species from a free molecule was checked against measurements, and such a one also has the error of the face's vacuum level. The lines are for this coverage, and include the field of the species in the other cells. In three PBEsol tests outside metals, a quarter of the coverage moved a line by 0.14 to 0.37 eV, or 14 to 27% of the species' change to the vacuum level. A line also depends on its structure: bonds 0.02 Å shorter moved one molecule's Hf 4f by 0.22 eV.", "doubts_on_the_structure": ["It counts as whole, but has 1 Co–C bond stretched by over 18%, and so has gone part of the way to a reaction."], "not_calculated": "The lines of 1 further sort of atom in or beside the species.", "substrate": {"about": "Its own lines are of a hole on one atom near the clean slab's middle, which is only 4 Å under its outermost atoms, moved by their initial-state shifts to the mean of that element's atoms there.", "binding_energy_eV": {"Si 2p3/2": {"r²SCAN": 104.24, "HSE06": 104.29, "PBEsol": 104.34}}, "standard_deviation_of_those_atoms'_levels_in_r²SCAN_eV": {"Si": 0.17}, "electronic_permittivity_in_the_slab's_middle_in_r²SCAN": 12.7, "change_of_the_vacuum_level_from_the_clean_face's_in_r²SCAN_eV": 0.01}, "lines": [{"line": "Co 2p3/2", "atom": "Co1", "which_is": "Co in CCTBA, bonded to 4 C and Co, and to Si of the surface", "atoms_like_it_with_itself": 1, "bond_lengths_ang": {"C": [1.74, 1.76, 1.78, 2.04], "Co": [2.63], "surface Si": [2.36]}, "height_over_the_clean_face's_outermost_heavy_atom_ang": 2.1, "binding_energy_eV": {"r²SCAN": 785.55, "HSE06": 785.51, "PBEsol": 785.39}, "shifts": [{"from": "free CCTBA's Co bonded to 5 C and Co", "eV": {"r²SCAN": -1.29, "HSE06": -1.12, "PBEsol": -1.44}, "initial-state_part_in_r²SCAN_eV": 0.32, "final-state_part_in_r²SCAN_eV": -1.61}], "in_r²SCAN": {"bader_charge_without_and_with_the_hole_e": [0.38, 0.25], "species'_gain_of_bader_electrons_with_the_hole": 0.49, "correction_for_the_hole's_images_already_included_eV": 1.47}}, {"line": "C 1s", "atom": "C2", "which_is": "C in CCTBA, bonded to O and Co, and to Si of the surface", "atoms_like_it_with_itself": 2, "bond_lengths_ang": {"O": [1.19], "Co": [1.89], "surface Si": [1.98]}, "height_over_the_clean_face's_outermost_heavy_atom_ang": 1.5, "doubt": "Its energy was slow to settle, probably as electrons drifted into a level that the hole pulls down. So every functional's value may include some or all of that transfer, and a measured line may be split, or lie higher. ", "binding_energy_eV": {"r²SCAN": 290.8, "HSE06": 290.99, "PBEsol": 290.84}, "shifts": [{"from": "free CCTBA's C bonded to O and Co (the mean of 6 such atoms, at 293.23 eV in r²SCAN, which lie from 293.15 to 293.38)", "eV": {"r²SCAN": -2.43, "HSE06": -2.6, "PBEsol": -2.4}, "initial-state_part_in_r²SCAN_eV": -0.14, "final-state_part_in_r²SCAN_eV": -2.29}], "in_r²SCAN": {"bader_charge_without_and_with_the_hole_e": [0.4, -0.17], "species'_gain_of_bader_electrons_with_the_hole": 0.52, "range_of_the_like_atoms'_initial-state_shifts_from_this_one_eV": [0.0, 0.12], "correction_for_the_hole's_images_already_included_eV": 1.44}}, {"line": "O 1s", "atom": "O3", "which_is": "O in CCTBA, bonded to C", "atoms_like_it_with_itself": 2, "bond_lengths_ang": {"C": [1.19]}, "height_over_the_clean_face's_outermost_heavy_atom_ang": 2.0, "doubt": "Its energy was slow to settle, probably as electrons drifted into a level that the hole pulls down. So every functional's value may include some or all of that transfer, and a measured line may be split, or lie higher. ", "binding_energy_eV": {"r²SCAN": 536.31, "HSE06": 536.21, "PBEsol": 536.33}, "shifts": [{"from": "free CCTBA's O bonded to C", "eV": {"r²SCAN": -3.21, "HSE06": -3.3, "PBEsol": -3.21}, "initial-state_part_in_r²SCAN_eV": -1.03, "final-state_part_in_r²SCAN_eV": -2.18}], "in_r²SCAN": {"bader_charge_without_and_with_the_hole_e": [-1.13, -0.72], "species'_gain_of_bader_electrons_with_the_hole": 0.48, "range_of_the_like_atoms'_initial-state_shifts_from_this_one_eV": [0.0, 0.11], "correction_for_the_hole's_images_already_included_eV": 1.47}}, {"line": "O 1s", "atom": "O4", "which_is": "O in CCTBA, bonded to C", "atoms_like_it_with_itself": 4, "bond_lengths_ang": {"C": [1.14]}, "height_over_the_clean_face's_outermost_heavy_atom_ang": 4.5, "doubt": "Its energy was slow to settle, probably as electrons drifted into a level that the hole pulls down. So every functional's value may include some or all of that transfer, and a measured line may be split, or lie higher. The hole draws much of an electron from the slab, although it lies over 4 Å above the surface. That state may be weak in a spectrum, whose main line would then lie higher.", "binding_energy_eV": {"r²SCAN": 538.2, "HSE06": 538.31, "PBEsol": 538.11}, "shifts": [{"from": "free CCTBA's O bonded to C", "eV": {"r²SCAN": -1.32, "HSE06": -1.2, "PBEsol": -1.43}, "initial-state_part_in_r²SCAN_eV": 0.16, "final-state_part_in_r²SCAN_eV": -1.48}], "in_r²SCAN": {"bader_charge_without_and_with_the_hole_e": [-1.14, -0.69], "species'_gain_of_bader_electrons_with_the_hole": 0.45, "range_of_the_like_atoms'_initial-state_shifts_from_this_one_eV": [-0.09, 0.1], "correction_for_the_hole's_images_already_included_eV": 1.61}}, {"line": "Co 2p3/2", "atom": "Co5", "which_is": "Co in CCTBA, bonded to 5 C and Co", "atoms_like_it_with_itself": 1, "bond_lengths_ang": {"C": [1.72, 1.89, 1.91, 2.04, 2.18], "Co": [2.63]}, "height_over_the_clean_face's_outermost_heavy_atom_ang": 2.0, "binding_energy_eV": {"r²SCAN": 784.63, "HSE06": 784.59, "PBEsol": 784.53}, "shifts": [{"from": "free CCTBA's Co bonded to 5 C and Co", "eV": {"r²SCAN": -2.26, "HSE06": -2.09, "PBEsol": -2.35}, "initial-state_part_in_r²SCAN_eV": -0.54, "final-state_part_in_r²SCAN_eV": -1.72}], "in_r²SCAN": {"bader_charge_without_and_with_the_hole_e": [0.58, 0.42], "species'_gain_of_bader_electrons_with_the_hole": 0.52, "correction_for_the_hole's_images_already_included_eV": 1.44}}, {"line": "C 1s", "atom": "C6", "which_is": "C in CCTBA, bonded to H, C and Co, and to Si of the surface", "atoms_like_it_with_itself": 1, "bond_lengths_ang": {"H": [1.09], "C": [1.4], "Co": [2.18], "surface Si": [1.86]}, "height_over_the_clean_face's_outermost_heavy_atom_ang": 1.5, "binding_energy_eV": {"r²SCAN": 288.21, "HSE06": 288.3, "PBEsol": 288.34}, "shifts": [{"from": "free CCTBA's C bonded to H, C and 2 Co", "eV": {"r²SCAN": -1.97, "HSE06": -1.81, "PBEsol": -2.03}, "initial-state_part_in_r²SCAN_eV": -0.47, "final-state_part_in_r²SCAN_eV": -1.5}], "in_r²SCAN": {"bader_charge_without_and_with_the_hole_e": [-0.79, -1.54], "species'_gain_of_bader_electrons_with_the_hole": 0.44, "correction_for_the_hole's_images_already_included_eV": 1.47}}, {"line": "C 1s", "atom": "C7", "which_is": "C in CCTBA, bonded to O and Co", "atoms_like_it_with_itself": 4, "bond_lengths_ang": {"O": [1.14], "Co": [1.78]}, "height_over_the_clean_face's_outermost_heavy_atom_ang": 3.6, "doubt": "Its energy was slow to settle, probably as electrons drifted into a level that the hole pulls down. So every functional's value may include some or all of that transfer, and a measured line may be split, or lie higher. ", "binding_energy_eV": {"r²SCAN": 291.85, "HSE06": 292.33, "PBEsol": 291.8}, "shifts": [{"from": "free CCTBA's C bonded to O and Co (the mean of 6 such atoms, at 293.23 eV in r²SCAN, which lie from 293.15 to 293.38)", "eV": {"r²SCAN": -1.37, "HSE06": -1.26, "PBEsol": -1.44}, "initial-state_part_in_r²SCAN_eV": 0.26, "final-state_part_in_r²SCAN_eV": -1.63}], "in_r²SCAN": {"bader_charge_without_and_with_the_hole_e": [1.03, 0.43], "species'_gain_of_bader_electrons_with_the_hole": 0.49, "range_of_the_like_atoms'_initial-state_shifts_from_this_one_eV": [-0.17, 0.29], "correction_for_the_hole's_images_already_included_eV": 1.54}}, {"line": "C 1s", "atom": "C8", "which_is": "C in CCTBA, bonded to 2 C and 2 Co", "atoms_like_it_with_itself": 1, "bond_lengths_ang": {"C": [1.4, 1.55], "Co": [2.04, 2.04]}, "height_over_the_clean_face's_outermost_heavy_atom_ang": 2.5, "doubt": "Its energy was slow to settle, probably as electrons drifted into a level that the hole pulls down. So every functional's value may include some or all of that transfer, and a measured line may be split, or lie higher. ", "binding_energy_eV": {"r²SCAN": 288.92, "HSE06": 289.11, "PBEsol": 289.07}, "shifts": [{"from": "free CCTBA's C bonded to 2 C and 2 Co", "eV": {"r²SCAN": -1.41, "HSE06": -1.17, "PBEsol": -1.49}, "initial-state_part_in_r²SCAN_eV": 0.32, "final-state_part_in_r²SCAN_eV": -1.73}], "in_r²SCAN": {"bader_charge_without_and_with_the_hole_e": [-0.34, -1.08], "species'_gain_of_bader_electrons_with_the_hole": 0.46, "correction_for_the_hole's_images_already_included_eV": 1.51}}, {"line": "C 1s", "atom": "C9", "which_is": "C in CCTBA, bonded to 3 H and C", "atoms_like_it_with_itself": 3, "bond_lengths_ang": {"H": [1.09, 1.09, 1.09], "C": [1.54]}, "height_over_the_clean_face's_outermost_heavy_atom_ang": 4.2, "binding_energy_eV": {"r²SCAN": 289.27, "HSE06": 289.32, "PBEsol": 289.25}, "shifts": [{"from": "free CCTBA's C bonded to 3 H and C", "eV": {"r²SCAN": -1.2, "HSE06": -1.11, "PBEsol": -1.25}, "initial-state_part_in_r²SCAN_eV": -0.05, "final-state_part_in_r²SCAN_eV": -1.15}], "in_r²SCAN": {"bader_charge_without_and_with_the_hole_e": [-0.03, -1.09], "species'_gain_of_bader_electrons_with_the_hole": 0.31, "range_of_the_like_atoms'_initial-state_shifts_from_this_one_eV": [-0.02, 0.04], "correction_for_the_hole's_images_already_included_eV": 1.77}}, {"line": "Si 2p3/2", "atom": "Si10", "which_is": "surface Si bonded to 3 Si, and to C of the species", "atoms_like_it_with_itself": 1, "bond_lengths_ang": {"Si": [2.33, 2.35, 2.4], "species C": [1.86]}, "height_over_the_clean_face's_outermost_heavy_atom_ang": -0.3, "binding_energy_eV": {"r²SCAN": 104.2, "HSE06": 104.27, "PBEsol": 104.28}, "shifts": [{"from": "the substrate's own line", "eV": {"r²SCAN": -0.04, "HSE06": -0.02, "PBEsol": -0.06}, "initial-state_part_in_r²SCAN_eV": -0.19, "final-state_part_in_r²SCAN_eV": 0.15}], "in_r²SCAN": {"bader_charge_without_and_with_the_hole_e": [0.89, -0.59], "correction_for_the_hole's_images_already_included_eV": 1.35}}, {"line": "Si 2p3/2", "atom": "Si11", "which_is": "surface Si bonded to 3 Si, and to C of the species", "atoms_like_it_with_itself": 2, "bond_lengths_ang": {"Si": [2.33, 2.35, 2.36], "species C": [1.98]}, "height_over_the_clean_face's_outermost_heavy_atom_ang": -0.4, "binding_energy_eV": {"r²SCAN": 104.46, "HSE06": 104.5, "PBEsol": 104.55}, "shifts": [{"from": "the substrate's own line", "eV": {"r²SCAN": 0.22, "HSE06": 0.21, "PBEsol": 0.2}, "initial-state_part_in_r²SCAN_eV": 0.21, "final-state_part_in_r²SCAN_eV": 0.01}], "in_r²SCAN": {"bader_charge_without_and_with_the_hole_e": [0.45, -0.86], "correction_for_the_hole's_images_already_included_eV": 1.35}}, {"line": "Si 2p3/2", "atom": "Si12", "which_is": "surface Si bonded to 3 Si, and to Co of the species", "atoms_like_it_with_itself": 1, "bond_lengths_ang": {"Si": [2.35, 2.35, 2.37], "species Co": [2.36]}, "height_over_the_clean_face's_outermost_heavy_atom_ang": -0.2, "binding_energy_eV": {"r²SCAN": 104.27, "HSE06": 104.31, "PBEsol": 104.4}, "shifts": [{"from": "the substrate's own line", "eV": {"r²SCAN": 0.02, "HSE06": 0.02, "PBEsol": 0.06}, "initial-state_part_in_r²SCAN_eV": 0.03, "final-state_part_in_r²SCAN_eV": -0.01}], "in_r²SCAN": {"bader_charge_without_and_with_the_hole_e": [0.2, -1.11], "correction_for_the_hole's_images_already_included_eV": 1.36}}], "agreement_of_the_functionals": {"shifts_whose_sign_they_agree_on": 10, "shifts_whose_sign_they_disagree_on": 0, "other_shifts_within_0.1_eV_of_zero_in_one_or_more": 2, "their_mean_span": "0.17 eV, or 12% of the shifts' mean size"}, "clean_face's_top_atoms'_binding_energies_in_r²SCAN_eV": ["Si bonded to 3 Si, 0.0 Å deep: 103.74", "Si bonded to 4 Si, 1.5 Å deep: 104.27", "Si bonded to 3 Si, 0.7 Å deep: 104.46"], "structure": {"about": "In Å, with z along the outward normal. The atoms with lines are numbered, and the rest of the species and the slab's nearest atoms follow.", "cell_ang": [[15.375, 0.0, 0.0], [0.0, 15.375, 0.0], [0.0, 0.0, 26.0]], "atoms": ["Co1 0.00 0.00 0.00", "C2 -3.07 3.15 -0.63", "O3 -3.34 4.17 -0.10", "O4 -1.34 -1.05 2.36", "Co5 -2.07 1.62 -0.13", "C6 -0.38 2.90 -0.63", "C7 -0.80 -0.54 1.49", "C8 -0.13 1.99 0.41", "C9 -0.42 3.89 2.11", "Si10 0.13 2.65 -2.40", "Si11 -3.47 2.68 -2.52", "Si12 0.20 0.30 -2.33", "C 0.35 2.60 1.75", "C 1.82 3.00 1.52", "C 0.29 1.67 2.96", "C -2.81 1.67 1.42", "O -3.34 1.71 2.44", "C -3.08 0.05 -0.49", "O -3.51 -0.88 0.10", "C 1.74 -0.10 0.22", "O 2.88 -0.25 0.31", "C -0.38 -1.54 -0.72", "O -0.63 -2.60 -1.09", "H -0.10 4.22 3.10", "H -1.50 3.73 2.15", "H -0.23 4.71 1.42", "H 1.92 3.69 0.68", "H 2.20 3.49 2.42", "H 2.45 2.14 1.32", "H -0.73 1.40 3.22", "H 0.88 0.77 2.81", "H 0.71 2.19 3.82", "H -0.50 3.95 -0.35", "Si -3.46 0.33 -2.47", "Si -1.63 3.31 -3.78", "Si -1.60 -0.35 -3.70", "Si -5.48 3.35 -3.56", "Si 2.13 -0.36 -3.54", "Si 2.19 3.29 -3.46", "Si -1.75 -4.41 -3.58", "Si 0.27 -5.28 -2.82", "Si -5.45 1.46 -5.03", "Si 4.12 0.58 -2.77", "Si -1.64 1.46 -5.19", "Si 2.16 1.52 -5.02"]}, "run_times": ["the ground state of a slab in VASP, in PBEsol and then r²SCAN, with its answer to a field (174 atoms): 1,237 s on 32 vCPUs (Intel Xeon).", "the ground state of a slab in VASP, in PBEsol and then r²SCAN and then HSE06 (174 atoms): 6,604 s on 16 vCPUs (AMD EPYC).", "a core hole of a slab in VASP, in PBEsol and then r²SCAN, 12 runs (174 atoms): 656 to 1,174 s each on 32 vCPUs (AMD EPYC, Intel Xeon).", "a core hole of a slab in VASP, in PBEsol and then r²SCAN and then HSE06, 12 runs (174 atoms): 2,192 to 4,393 s each on 16 vCPUs (AMD EPYC)."]}